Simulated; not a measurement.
{"material": "amorphous SiO₂/largely crystalline HfO₂ with an oxide layer of 75% Ho and 25% Ce", "family": "dipole layers between amorphous silica and largely crystalline hafnia", "design": {"dopant": "Ho", "codopant": "Ce", "share": 25}, "added_cations_1e14_per_cm2": {"Ce": 1.81, "Ho": 5.44}, "method": "Learned potentials made this structure. NEP89 quenched the two films, and PET-MAD relaxed them, and then, with every mass set to 25 u, melted the middle of the stack at 5000 K, held it at 3200 K for 4.5 ps, cooled it to 1400 K in 9 ps and then to 100 K, and relaxed it. r²SCAN in our DFT code at 500 eV (PAW, Γ point, dipole correction) then relaxed it for up to 12 steps, towards 0.12 eV/Å. Atoms tagged 0 stayed where the potentials put them, and those tagged 2 moved as one body. The undoped stacks' and crystalline oxides' values were calculated beforehand in our DFT code, with the same PAW files. A threshold shift is the vacuum step of a blank, which is the same stack with a layer of HfO₂, less this stack's. The learned potential is poor for open 4f shells, so it melted Y in place of Ho, and only the DFT relaxation tells the two apart. There Ho is trivalent, with its 4f electrons held in the core, so their levels are left out of the gap.", "check_against_measurements": "This method missed its check: for six elements, differences between mean shifts were 0.32 V off, where 0.25 was allowed and predicting no change gives 0.44. That supports a large change's direction, and not its size. The other quantities are unchecked. No measured shift was compared for Ce. No measured shift was compared for Ho.", "limits": "There is no silicon channel, gate metal or fixed charge, and the layer was put at the interface by hand. The potentials have no explicit long-range electrostatics. PET-MAD's energies favour large dipoles more than r²SCAN's do, so it probably exaggerates differences between layers. The slab's free faces can set its gap. The melt's height is fixed by an assumed volume for each oxide, which the added thickness mostly repeats.", "note": "This is one small glass. Its step scatters from glass to glass by 0.6 to 1.2 V, depending on the layer, so only the mean of many is a prediction. A state's shares are as our DFT code divides it among the atoms, and another division would give other shares.", "caution": "Some of these results are doubtful; see the notes after them.", "zero_of_the_shifts": "The blank only adds HfO₂ to HfO₂, which should shift nothing, yet its vacuum step lies 0.26 ± 0.05 V from that of the stack with no layer, for an unknown cause. So the zero of these shifts is unsure by about that much, and those from the blank were mostly more negative than the measured ones.", "threshold_shift_of_all_cells_V": {"mean": -0.411, "standard_error": 0.067, "cells": 126, "mean_from_the_stack_with_no_layer": -0.133}, "r2SCAN": {"vacuum_step_hafnia_less_silica_eV": -1.036, "slab_gap_eV": 1.642, "highest_filled_state_shares": {"Si": 0.0, "O": 0.95, "Hf": 0.04, "Ho": 0.0, "Ce": 0.0}, "lowest_empty_state_shares": {"Si": 0.0, "O": 0.04, "Hf": 0.0, "Ho": 0.0, "Ce": 0.95}, "threshold_shift_V": -0.58, "largest_force_left_eV_per_angstrom": 0.091, "dopants": {"Ce": {"effective_coordination_number": 4.19, "oxygen_bond_angstrom": 2.169, "share_of_its_oxygens_on_Si": 0.3, "share_of_its_oxygens_on_Hf": 0.5}, "Ho": {"effective_coordination_number": 5.44, "oxygen_bond_angstrom": 2.233, "share_of_its_oxygens_on_Si": 0.28, "share_of_its_oxygens_on_Hf": 0.64}}, "Si_O_Si_bridges": 43, "oxygens_on_one_Si": 10, "O_O_bonds": 0}, "structure_from_the_learned_potentials": {"cell_angstrom": [10.5, 10.5, 29.0], "elements": "Si O Si O O O O O O Si O O O O Si Si O Si O Si O O O O Si O Si Si O O Si O O Si Si Si O O O Si O Si O O O Si Si Si Si O O O O O O O O O O O Si Si O O Si O O Si O O O O Hf O O O O O O O O O O O Hf Hf Hf O Hf O O O O O Hf Hf O O Hf O Hf O O O Hf O O O O Hf Hf O O Hf O O O O Hf Hf O O Hf Hf O O Hf O O Hf O O O Hf Hf O O O Hf O Hf O Hf O O O Ho O O Ce O O O Ho O O O Ho Ho O Ce Ho O O Ho", "tags": "111010101100101011100001100001100000100110101101111001101110001000011100111121222112111212221112212122221211222122212111211211122111122112212222111111111111111111111", "positions_angstrom": [[4.619, 0.16, 12.623], [0.084, 1.046, 10.332], [3.177, 7.792, 12.433], [9.895, 1.526, 6.092], [8.124, 2.364, 14.844], [2.95, 8.216, 5.37], [5.834, 10.352, 11.617], [3.954, 6.67, 8.795], [10.277, 6.003, 11.462], [9.424, 2.866, 13.96], [7.539, 0.433, 5.324], [5.524, 9.154, 5.295], [1.946, 7.665, 11.348], [8.316, 4.594, 7.736], [6.695, 9.254, 10.842], [4.426, 3.384, 8.618], [3.031, 3.765, 12.63], [6.96, 5.343, 8.373], [2.107, 2.604, 10.256], [0.412, 2.685, 6.635], [1.203, 8.597, 7.281], [1.874, 0.763, 8.26], [1.94, 2.366, 6.219], [6.296, 6.749, 7.714], [8.908, 8.87, 12.966], [10.326, 4.081, 6.07], [7.068, 9.426, 5.765], [8.041, 10.284, 8.365], [0.317, 2.795, 8.264], [5.774, 8.32, 9.85], [10.468, 0.883, 11.962], [9.375, 7.399, 7.316], [2.1, 6.208, 6.864], [9.219, 7.242, 5.698], [4.06, 9.236, 6.025], [2.875, 1.327, 7.07], [9.801, 4.501, 13.688], [3.12, 4.274, 8.29], [8.546, 5.795, 5.373], [9.229, 5.774, 12.711], [7.601, 8.535, 12.009], [1.636, 7.568, 6.092], [9.874, 9.846, 12.112], [5.764, 4.244, 8.265], [7.165, 5.666, 9.91], [3.288, 2.813, 11.341], [8.265, 1.59, 6.201], [5.154, 7.722, 8.431], [0.786, 6.897, 10.515], [4.528, 3.373, 10.323], [7.701, 10.091, 9.896], [0.289, 7.352, 5.165], [3.415, 0.221, 6.026], [9.397, 7.312, 13.432], [3.812, 1.4, 11.933], [9.588, 9.929, 8.029], [7.687, 5.439, 12.556], [5.019, 0.721, 14.078], [9.424, 2.044, 12.537], [7.849, 1.303, 7.779], [10.303, 8.498, 8.079], [2.657, 5.803, 8.339], [1.504, 5.897, 9.462], [7.112, 9.356, 7.397], [8.732, 4.411, 6.192], [4.313, 8.902, 7.576], [8.168, 8.371, 5.164], [1.076, 1.787, 9.301], [1.33, 1.077, 12.765], [10.472, 7.991, 9.618], [4.19, 2.051, 7.715], [7.878, 3.098, 5.699], [4.085, 9.837, 18.315], [9.26, 8.778, 18.146], [0.556, 5.915, 20.077], [4.078, 6.083, 15.8], [0.669, 4.257, 23.835], [3.867, 3.157, 19.175], [4.171, 4.258, 23.835], [0.67, 9.506, 23.836], [9.422, 1.848, 21.826], [4.116, 0.65, 20.18], [9.738, 0.913, 17.917], [7.671, 9.505, 23.835], [9.46, 0.637, 15.825], [5.53, 7.339, 16.448], [5.865, 7.221, 19.753], [4.172, 9.506, 23.836], [2.428, 7.186, 19.687], [5.922, 9.823, 22.016], [5.919, 1.85, 21.826], [9.422, 9.823, 22.015], [0.268, 9.621, 16.303], [7.799, 0.733, 19.968], [0.661, 4.786, 18.132], [2.42, 8.356, 23.406], [4.168, 7.066, 23.773], [7.786, 3.304, 19.883], [9.422, 3.106, 23.408], [5.906, 6.008, 17.992], [4.171, 5.691, 22.305], [7.673, 4.257, 23.836], [7.673, 7.064, 23.776], [4.172, 1.816, 23.783], [9.368, 7.351, 19.73], [2.421, 4.575, 22.017], [4.13, 8.456, 19.764], [2.393, 0.598, 18.207], [9.422, 4.57, 22.013], [5.921, 3.106, 23.409], [9.422, 8.355, 23.407], [7.665, 0.159, 16.527], [0.671, 7.064, 23.78], [4.172, 0.444, 22.31], [2.415, 7.102, 21.822], [4.216, 6.012, 20.248], [0.672, 1.815, 23.782], [0.878, 3.213, 19.43], [7.716, 4.631, 18.41], [0.662, 9.88, 18.469], [2.423, 1.853, 21.828], [9.389, 3.588, 17.957], [9.5, 2.17, 19.554], [2.421, 3.108, 23.41], [0.59, 0.709, 20.143], [0.625, 8.449, 19.906], [2.461, 1.911, 19.741], [5.922, 4.574, 22.018], [5.922, 7.099, 21.824], [7.533, 9.922, 18.476], [7.614, 8.456, 20.017], [5.658, 0.642, 17.995], [0.769, 6.786, 15.804], [7.672, 0.441, 22.308], [0.671, 5.693, 22.306], [2.441, 5.802, 18.289], [9.367, 6.122, 17.979], [7.671, 1.814, 23.778], [0.673, 0.443, 22.309], [4.327, 8.962, 16.377], [7.673, 5.69, 22.306], [9.424, 7.099, 21.824], [5.921, 8.356, 23.406], [2.422, 9.827, 22.019], [2.473, 7.412, 13.852], [0.075, 2.184, 14.933], [2.266, 8.653, 15.687], [7.325, 7.237, 15.676], [8.866, 9.58, 14.432], [9.367, 7.632, 16.004], [7.64, 5.922, 20.081], [4.41, 6.809, 12.133], [4.191, 2.901, 15.703], [6.099, 1.71, 15.85], [2.447, 0.272, 15.352], [1.749, 4.162, 16.502], [6.03, 8.563, 18.109], [4.094, 4.4, 17.386], [5.838, 2.172, 19.594], [6.321, 3.396, 17.581], [2.618, 1.92, 14.418], [2.222, 5.405, 14.756], [2.258, 8.583, 17.993], [3.656, 9.347, 12.62], [5.859, 5.402, 11.488]]}, "structure_after_r2SCAN": {"cell_angstrom": [10.5, 10.5, 29.0], "elements": "Si O Si O O O O O O Si O O O O Si Si O Si O Si O O O O Si O Si Si O O Si O O Si Si Si O O O Si O Si O O O Si Si Si Si O O O O O O O O O O O Si Si O O Si O O Si O O O O Hf O O O O O O O O O O O Hf Hf Hf O Hf O O O O O Hf Hf O O Hf O Hf O O O Hf O O O O Hf Hf O O Hf O O O O Hf Hf O O Hf Hf O O Hf O O Hf O O O Hf Hf O O O Hf O Hf O Hf O O O Ho O O Ce O O O Ho O O O Ho Ho O Ce Ho O O Ho", "tags": "111010101100101011100001100001100000100110101101111001101110001000011100111121222112111212221112212122221211222122212111211211122111122112212222111111111111111111111", "positions_angstrom": [[4.483, 0.004, 12.494], [0.004, 0.921, 10.198], [3.124, 7.617, 12.231], [9.895, 1.526, 6.092], [7.889, 2.146, 14.606], [2.95, 8.216, 5.37], [5.758, 10.269, 11.541], [3.954, 6.67, 8.795], [10.19, 5.773, 11.284], [9.219, 2.604, 13.765], [7.539, 0.433, 5.324], [5.524, 9.154, 5.295], [1.841, 7.522, 11.23], [8.316, 4.594, 7.736], [6.634, 9.206, 10.746], [4.426, 3.384, 8.618], [2.868, 3.672, 12.614], [6.952, 5.372, 8.314], [2.019, 2.57, 10.258], [0.412, 2.685, 6.635], [1.203, 8.597, 7.281], [1.874, 0.763, 8.26], [1.94, 2.366, 6.219], [6.251, 6.726, 7.592], [8.807, 8.621, 12.748], [10.326, 4.081, 6.07], [7.068, 9.426, 5.765], [8.041, 10.284, 8.365], [0.317, 2.795, 8.264], [5.751, 8.308, 9.74], [10.349, 0.664, 11.805], [9.375, 7.399, 7.316], [2.1, 6.208, 6.864], [9.219, 7.242, 5.698], [4.06, 9.236, 6.025], [2.875, 1.327, 7.07], [9.683, 4.221, 13.475], [3.12, 4.274, 8.29], [8.546, 5.795, 5.373], [9.126, 5.505, 12.51], [7.488, 8.344, 11.831], [1.636, 7.568, 6.092], [9.814, 9.603, 11.946], [5.764, 4.244, 8.265], [7.145, 5.785, 9.826], [3.201, 2.738, 11.33], [8.265, 1.59, 6.201], [5.143, 7.697, 8.366], [0.679, 6.765, 10.417], [4.465, 3.341, 10.329], [7.671, 10.101, 9.889], [0.289, 7.352, 5.165], [3.415, 0.221, 6.026], [9.275, 7.058, 13.196], [3.738, 1.317, 11.862], [9.588, 9.929, 8.029], [7.585, 5.152, 12.392], [4.858, 0.424, 13.98], [9.238, 1.767, 12.352], [7.849, 1.303, 7.779], [10.303, 8.498, 8.079], [2.657, 5.803, 8.339], [1.432, 5.812, 9.366], [7.112, 9.356, 7.397], [8.732, 4.411, 6.192], [4.313, 8.902, 7.576], [8.168, 8.371, 5.164], [1.03, 1.746, 9.277], [1.206, 0.9, 12.592], [10.394, 7.926, 9.594], [4.19, 2.051, 7.715], [7.878, 3.098, 5.699], [3.832, 9.45, 17.957], [8.995, 8.405, 17.795], [0.294, 5.5, 19.654], [3.953, 5.632, 15.44], [0.404, 3.841, 23.435], [3.64, 2.758, 18.829], [3.905, 3.842, 23.435], [0.405, 9.09, 23.436], [9.157, 1.432, 21.426], [3.868, 0.242, 19.786], [9.541, 0.553, 17.594], [7.405, 9.089, 23.435], [9.252, 0.31, 15.559], [5.319, 6.959, 16.067], [5.604, 6.82, 19.366], [3.906, 9.09, 23.435], [2.169, 6.782, 19.294], [5.656, 9.407, 21.616], [5.654, 1.434, 21.426], [9.156, 9.407, 21.615], [0.03, 9.25, 16.0], [7.536, 0.343, 19.592], [0.423, 4.388, 17.702], [2.154, 7.94, 23.006], [3.902, 6.65, 23.373], [7.543, 2.911, 19.523], [9.156, 2.69, 23.008], [5.685, 5.622, 17.607], [3.906, 5.275, 21.905], [7.407, 3.841, 23.436], [7.408, 6.648, 23.376], [3.907, 1.4, 23.382], [9.107, 6.952, 19.344], [2.155, 4.159, 21.617], [3.88, 8.047, 19.382], [2.138, 0.211, 17.84], [9.156, 4.154, 21.613], [5.656, 2.69, 23.009], [9.156, 7.939, 23.007], [7.455, -0.148, 16.233], [0.405, 6.648, 23.38], [3.907, 0.028, 21.91], [2.15, 6.686, 21.422], [3.958, 5.595, 19.828], [0.406, 1.399, 23.381], [0.652, 2.816, 18.994], [7.479, 4.233, 18.054], [0.415, 9.493, 18.141], [2.157, 1.437, 21.427], [9.136, 3.203, 17.579], [9.261, 1.795, 19.202], [2.155, 2.692, 23.01], [0.345, 0.322, 19.781], [0.357, 8.041, 19.55], [2.222, 1.526, 19.359], [5.657, 4.158, 21.617], [5.656, 6.683, 21.424], [7.252, 9.529, 18.124], [7.353, 8.057, 19.654], [5.41, 0.256, 17.641], [0.573, 6.446, 15.437], [7.407, 0.025, 21.908], [0.405, 5.277, 21.906], [2.19, 5.416, 17.879], [9.126, 5.745, 17.558], [7.406, 1.398, 23.378], [0.407, 0.027, 21.909], [4.07, 8.535, 16.033], [7.408, 5.274, 21.906], [9.159, 6.683, 21.424], [5.655, 7.94, 23.005], [2.157, 9.411, 21.618], [2.465, 7.13, 13.632], [-0.16, 1.876, 14.736], [2.014, 8.331, 15.386], [7.116, 6.909, 15.296], [8.666, 9.291, 14.202], [9.172, 7.276, 15.702], [7.398, 5.526, 19.693], [4.369, 6.675, 11.868], [4.0, 2.55, 15.52], [5.915, 1.405, 15.618], [2.225, -0.078, 15.116], [1.553, 3.772, 16.067], [5.778, 8.172, 17.742], [3.896, 4.065, 17.103], [5.59, 1.774, 19.23], [6.064, 3.016, 17.288], [2.348, 1.677, 14.382], [2.133, 5.096, 14.386], [2.002, 8.197, 17.652], [3.541, 9.185, 12.385], [5.804, 5.256, 11.295]]}, "notes_on_the_results": {"known_limit": "Where our DFT code holds a lanthanide's 4f shell in the core, it uses pslibrary's PAW files with an added f projector. That projector was set by agreement with VASP, so a repeat in VASP isn't wholly independent. "}, "run_times": ["melt and quench of 2 cells with the learned potential PET-MAD, 64 runs (165 atoms): 2,097 to 5,542 s each on 4 vCPUs (AMD EPYC, Intel Xeon).", "r²SCAN relaxation in our DFT code, 128 runs (165 atoms): 341 to 6,477 s each on 16 vCPUs (AMD EPYC, Intel Xeon).", "HSE06 single point in our DFT code, 4 runs (165 atoms): 601 to 777 s each on 16 vCPUs (AMD EPYC)."]}